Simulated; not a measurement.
{"formula": "BaCoFeCmO6", "space_group": "Cm", "property": "relaxed structure and formation energy", "method": {"name": "r²SCAN+U (U = 2.3 eV on Co and 2.5 eV on Fe)", "program": "dft", "known_error": "On oxides and halides with a U in our tests, it missed measured formation enthalpies by 0.03 eV per atom and volumes by 1% on average."}, "notes": ["DFT took every step of the relaxation. No distortion of lower symmetry was looked for, except any that an order of spins or orbitals brings, so the crystal may be unstable against one.", "The values with spin–orbit coupling rest on a further run, with no atom moved and the spins started along c. All the others leave it out. With Pa to Cm we haven't tested the coupling's effect on the formation energy against measurement, and it can differ much between functionals and between programs.", "The hull is built from a list of measured and predicted phases of these elements, in the same method. Most of those were relaxed by a learned potential and then loosely by DFT, which in a few left the potential's cell as it was.", "The energies of the metals with a U, and of O₂, F₂ and Cl₂, each have a shift that is fitted to measured formation enthalpies.", "The density takes Cm's mass number as 247.", "The states at the Fermi level are averaged over about 0.1 eV.", "A label such as O1 counts that element's sites, in the structure's order.", "Nearly all the compounds of Cm from which the hull is built are copies of like elements' compounds, so a missing competing phase is likelier than usual.", "Curium has no stable isotope, so this crystal is radioactive.", "r²SCAN+U can choose the wrong magnetic order, or give one to a crystal that really has none.", "With a U, an order of the d orbitals can distort a crystal far more than it really does."], "caution": "Some of these results are doubtful; see the notes after them.", "structure": {"cell": {"a": 5.507, "b": 5.502, "c": 7.74, "beta": 90.03}, "sites": [["Ba", "2a", 0, 0, 0], ["Co", "2a", 0.4959, 0, 0.2488], ["Fe", "2a", 0.498, 0, 0.742], ["Cm", "2a", 0.99, 0, 0.488], ["O", "2a", 0.4987, 0, 0.9917], ["O", "2a", 0.5017, 0, 0.4957], ["O", "4b", 0.2482, 0.2514, 0.2723], ["O", "4b", 0.25, 0.2506, 0.7241]], "relaxed_in": "r²SCAN+U (U = 2.3 eV on Co and 2.5 eV on Fe)", "before_relaxation": {"source": "a guess, made by putting other elements into another crystal's structure, with its cell estimated from like compounds, by learned potentials and a fit to DFT's volumes", "space_group": "P4mm", "cell": {"a": 3.857, "c": 7.623}, "sites": [["Ba", "1a", 0, 0, 0], ["Co", "1b", 0.5, 0.5, 0.247], ["Fe", "1b", 0.5, 0.5, 0.74], ["Cm", "1a", 0, 0, 0.4875], ["O", "1b", 0.5, 0.5, 0.006], ["O", "1b", 0.5, 0.5, 0.4843], ["O", "2c", 0.5, 0, 0.2719], ["O", "2c", 0.5, 0, 0.7222]]}}, "values": {"formation_energy_eV_per_atom": -2.272, "energy_above_hull_meV_per_atom": 65, "band_gap_eV": 0.0, "states_at_fermi_level_per_eV_per_atom": 0.12, "unenhanced_sommerfeld_coefficient_mJ_per_K2_per_mol_of_atoms": 0.28, "density_g_per_cm3": 8.43, "volume_Å3_per_atom": 11.73, "magnetic_order": "ferrimagnetic", "kind_of_order_is_decided_in_this_method": false, "net_moment_μB_per_formula_unit": 1.0, "formation_energy_with_spin_orbit_eV_per_atom": -2.261, "band_gap_with_spin_orbit_eV": 0.0, "states_at_fermi_level_with_spin_orbit_per_eV_per_atom": 0.23, "dimensions_of_bonding": 3, "is_polar": true, "nearest_neighbours_Å": {"Co–O": 1.91, "Fe–O": 1.91, "Cm–O": 2.54, "Ba–O": 2.75}, "neighbours": {"Ba": "12 O at 2.75 to 2.89 Å [BaO₁₂ cuboctahedron]", "Co": "6 O at 1.91 to 1.99 Å [CoO₆ octahedron, angles 84 to 96°]", "Fe": "6 O at 1.91 to 1.96 Å [FeO₆ octahedron, angles 85 to 94°]", "Cm": "12 O at 2.54 to 2.82 Å [CmO₁₂ cuboctahedron]", "O1": "1 Fe at 1.93 Å, 1 Co at 1.99 Å (Fe–O–Co 179°) and 4 Ba (3 at 2.75 and 1 at 2.76 Å)", "O2": "1 Fe at 1.91 Å, 1 Co at 1.91 Å (Fe–O–Co 178°) and 4 Cm (1 at 2.69, 2 at 2.75 and 1 at 2.82 Å)", "O3": "2 Co at 1.95 and 1.96 Å (169° apart), 2 Cm at 2.54 and 2.59 Å and 2 Ba at 2.87 Å", "O4": "2 Fe at 1.95 and 1.96 Å (172° apart), 2 Cm at 2.64 and 2.70 Å and 2 Ba at 2.89 Å"}, "shortest_distances_of_other_pairs_Å": {"Co–Cm": 3.29, "Ba–Co": 3.34, "Fe–Cm": 3.35, "Ba–Fe": 3.39, "Ba–Cm": 3.78, "Co–Fe": 3.82, "Ba–Ba": 3.89, "Co–Co": 3.89, "Fe–Fe": 3.89, "Cm–Cm": 3.89}, "lowest_mixture_of_other_formulas": [{"formula": "BaCoO3", "space_group": "P6_3/mmc", "share_of_atoms": 0.5, "formation_energy_eV_per_atom": -1.956, "structure_is_from": "the Materials Project"}, {"formula": "FeCmO3", "space_group": "Pnma", "share_of_atoms": 0.5, "formation_energy_eV_per_atom": -2.718, "structure_is_by_analogy": true}], "energy_above_that_mixture_meV_per_atom": 65}, "notes_on_the_results": {"notes": ["One compound that might be among its lowest competing phases, Ba₂Co₃FeCm₂O₁₂ (structure by analogy, space group Amm2, with 20 atoms in its primitive cell), went uncalculated, so the energy above the hull may be too low.", "The crystal's relaxation began in space group P4mm with 10 atoms in the primitive cell, and didn't keep that symmetry.", "Through its 12 O, Ba shares faces with 4 Ba, 4 Co, 4 Fe and 2 Cm, and corners with 4 Ba and 8 Cm. Through its 6 O, Co shares faces with 4 Ba and 4 Cm, and corners with 4 Co (Co–O–Co 169°) and 2 Fe. Through its 6 O, Fe shares faces with 4 Ba and 4 Cm, and corners with 2 Co and 4 Fe (Fe–O–Fe 172°). Through its 12 O, Cm shares faces with 2 Ba, 4 Co, 4 Fe and 4 Cm, and corners with 8 Ba and 4 Cm.", "The formation energy is relative to bcc Ba, Co's fitted energy, Fe's fitted energy, antiferromagnetic distorted double hcp Cm and O₂'s fitted energy.", "Another structure of this formula, one built by analogy with a form of BaNdCoFeO₆, in space group P4mm, is level with the crystal, and has nearly the same volume.", "The magnetic order is undecided, since the lowest states are too close to rank with confidence.", "Occupations of the d shells' natural orbitals, out of 1 for each spin, with U = 2.3 eV on Co and 2.5 eV on Fe: Co, majority 1.00 × 3, 0.80, 0.79 and minority 0.99 × 2, 0.23, 0.22, 0.11; Fe, majority 1.00 × 3, 0.90 × 2 and minority 0.28, 0.27, 0.17, 0.16, 0.14.", "The electrons with a U may settle in several states, and this is the lowest that a search found in this cell. The orbitals with a U have less symmetry than the starting structure, and the atoms were free to follow.", "The crystal comes out as a metal with its U, which suits insulators: a U favours moments, and an order of charges or orbitals that would open a gap can be missed."]}, "run_times": {"relaxation_and_ground_state": ["r²SCAN+U single point, 19 runs (10 atoms, spin-polarised): from 19 s (48 k-points, light settings) to 4.5 min (72 k-points) on 4 vCPUs (Intel Xeon), summing to 28 min.", "r²SCAN+U single point, 21 runs (20 atoms, spin-polarised): from 22 s (72 k-points, light settings) to 15 min (392 k-points) on 16 vCPUs (Intel Xeon), summing to 38 min.", "r²SCAN+U search for the lowest filling of the orbitals, 3 runs (10 atoms, spin-polarised, light settings): from 45 s (18 k-points) to 12 min (32 k-points) on 4 vCPUs (Intel Xeon), summing to 16 min.", "r²SCAN+U relaxation, 7 runs (spin-polarised): from 4.5 min (10 atoms, 300 k-points, 9 steps) to 60 min (20 atoms, 150 k-points, 30 steps) on 16 vCPUs (Intel Xeon), summing to 2.2 h.", "r²SCAN+U single point with band energies, 2 runs (10 atoms, 784 k-points, spin-polarised): 1.8 min (bands at 476 k-points) and 2.4 min (bands at 15 k-points) on 16 vCPUs (Intel Xeon).", "r²SCAN+U single point with density of states (10 atoms, 144 k-points, 1,152-point k-mesh for the density of states, spin-polarised): 79 s on 16 vCPUs (Intel Xeon).", "r²SCAN+U+SOC single point with density of states (10 atoms, 144 k-points, 1,152-point k-mesh for the density of states): 8.1 min on 16 vCPUs (Intel Xeon).", "Together these used 52 vCPU-hours."]}}